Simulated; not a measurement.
{"formula": "Fe5Co3", "space_group": "P4/mmm", "property": "optical response and colour of a metal", "method": {"name": "r²SCAN", "program": "dft", "known_error": "In our tests on 21 metals, its reflectance near 633 nm missed the measured one by 4 percentage points in the median, but by 19 to 28 in copper, TiN and AuAl₂, and in an earlier test by 38 in VN."}, "notes": ["The spectrum is that of independent particles, without local fields or spin–orbit coupling. The free electrons' damping isn't calculated, but taken as 0.1 eV. The transitions between bands are smeared by 0.1 eV, and their lifetimes, which would smooth peaks and dips, are left out.", "A reflectance is a flat surface's at normal incidence, and the colour is that of its mirror reflection in daylight. They and ε are means over polarisations. The film is free-standing and has that mean ε, and the sunlight is AM1.5G. The sphere is far smaller than the wavelength, and a value for a range is a mean over photon energy. The dip is the lowest clear local minimum from 390 to 750 nm, and its place is only rough.", "These are the figures of the magnetic order that is given, and can change much with that order. The plasma energy and colour can be far off if the moments are false.", "The lowest plasmon is taken as the first energy at which ε₁ rises through zero with an ε₂ under 2, or under 5 if that zero is sharp. The strongest peak of energy loss can lie far higher.", "The remaining notes are on the crystal's structure and ground state.", "r²SCAN can give a metal moments that are too large, or that the real one lacks, and can choose the wrong order."], "structure": {"cell": {"a": 5.686, "c": 2.825}, "sites": [["Fe", "1a", 0, 0, 0], ["Fe", "4k", 0.2514, 0.2514, 0.5], ["Co", "1c", 0.5, 0.5, 0], ["Co", "2f", 0, 0.5, 0]], "relaxed_in": "r²SCAN", "starting_structure": "a calculated one from the Alexandria database"}, "values": {"unscreened_plasma_energy_of_free_electrons_eV": 6.27, "least_unscreened_plasma_energy_over_polarisations_eV": 6.21, "polarisation_of_plasmon_and_onset": "none, as they are those of the mean ε", "lowest_plasmon_eV": 6.97, "interband_onset_eV": null, "reflectance_percent": {"450 nm": 53, "550 nm": 52, "633 nm": 54, "650 nm": 54}, "permittivity_at_633_nm": {"ε1": -0.16, "ε2": 20}, "dip_in_reflectance": {"wavelength_nm": 520, "reflectance_percent": 52}, "interband_ε2": {"0.5 eV": 16, "0.75 eV": 34, "1 eV": 29, "1.25 eV": 22, "1.5 eV": 19, "2 eV": 20, "3 eV": 18, "5 eV": 5.2}, "plasmonic_quality_−ε1/ε2_at_633_nm": 0.01, "colour_CIELAB": {"L*": 78, "a*": 2, "b*": 0, "C*": 2}, "sunlight_absorbed_by_an_opaque_piece_percent": 38, "daylight_through_a_10_nm_film_percent": 23, "width_of_hyperbolic_range_eV": 0.0, "absorption_of_a_small_sphere_in_water_um2_per_um3": {"400 to 700 nm": 13, "700 to 1350 nm": 5.8}, "mean_interband_ε2_from_800_to_2500_nm": 26}, "ground_state": {"method": "r²SCAN", "program": "dft", "energy_above_hull_meV_per_atom": 0, "magnetic_order": "ferromagnetic"}, "notes_on_the_results": {"notes": ["The free electrons' plasma energy is 6.27 eV (6.2 across c and 6.4 along c). The mean ε₁ first rises through zero at 2.20 eV, but with an ε₂ of 19 that is too damped to count as a plasmon. The lowest zero that is sharp, or has little loss, is the plasmon at 6.97 eV. By axis, the lowest plasmons are: 6.96 eV (a zero at 1.84 eV is too damped) across c and 6.99 eV (a zero at 2.26 eV is too damped) along c.", "Up to 8 eV, the mean ε₂ of the transitions between bands has local peaks of 43 at 0.8 eV and 6.7 at 7.6 eV. It is already over 1 at 0.3 eV, the lowest energy that is looked at, so no onset is given. A clear window, in which it stays under 1 just above the plasmon, is looked for only where the plasmon lies under 5 eV.", "At 633 nm, by axis, ε is 0.18 + 20i across c and −0.85 + 21i along c.", "The absorption of a small sphere of it in water has no strong, clear peak between 0.5 and 5 eV, but rises to 91 μm² per μm³ by 5 eV. The sphere's plasmon needs ε₁ near −3.5 and a small ε₂.", "From 3.02 eV to 3.22 eV, ε₁ is negative for one polarisation and positive for another, and that is the widest of several such stretches. But to count as hyperbolic it has to be larger in size than ε₂ in both, and no such range is 0.05 eV wide. Within that stretch it comes nearest at 3.12 eV, where ε is 0.47 + 18i across c and −2.5 + 18i along c."]}, "run_times": {"this_property": ["r²SCAN single point with independent-particle optics (8 atoms, 864 k-points, 71 empty bands, spin-polarised): 40 min on 4 vCPUs (AMD EPYC)."]}}